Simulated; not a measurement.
{"material": "amorphous Al₅₁Ti₄₉ oxide", "family": "amorphous high-κ oxides", "design": {"base": "Al", "second": "Ti", "second_percent": 49, "third": null, "third_percent": 0, "fourth": null, "fourth_percent": 0, "nitrogen": 0}, "nominal_atomic_percent": {"Al": 18.58, "O": 63.57, "Ti": 17.85}, "method": "One cell of this glass, which learned potentials quenched from the melt and DFT then relaxed. One cell's values scatter about the glass's. Springs kept the hot anions from pairing. So fast a quench leaves more disorder than a real glass has, and the composition may really crystallise or unmix. VASP then calculated the cells in r²SCAN+rVV10 at one k-point, without spin. A cell counts as relaxed if no force is over 0.15 eV/Å. A learned potential proposes how the ions follow a strain or a field, and directions in which it slides are pinned. That can leave one cell's modulus a fifth too high. The moduli are Voigt's averages, an upper bound. Neighbours are counted within 1.32 times the cation's usual distance to its three nearest anions, and their means are over the cations. The mean bond length averages each kind of bond's median. The formation energy is from the elements' crystals and molecules, whose runs had their own cutoff and k-meshes, with no correction. The electrons' responses are plain r²SCAN's. The spectrum is of independent electrons on a finer mesh, with the empty bands raised by HSE06's shift. Tauc's line is fitted where α is 30,000 to 200,000 per cm, and no gap is given where it ends well below the cells' lowest transitions. The index is at 633 nm, from ε∞ in a finite field, with that spectrum's dispersion.", "check_against_measurements": {"summary": "Against measurements on dense films and bulk glasses of oxides and oxynitrides, this method's mean error, and its root-mean-square error in a change, were: density 1% low and 5% (45 cases); Young's modulus 18% low and 21% (29 cases); index 1% high and 3% (34 cases); dielectric constant κ 3% low and 37% (76 cases); Tauc gap 13% low and 23% (31 cases, and 1 with no value). Over amorphous materials of all sorts, they were 1% high and 2% for 50 bond lengths, and 1% high and 13% for 53 coordination numbers. No formation energy or thermal conductivity was compared.", "properties": {"density": {"bar": "met", "least_change_taken_as_resolved": "12%"}, "Young's modulus": {"bar": "missed, with an error in a change of 21% (23% among films), against a bar of 11% and 64% for predicting no change", "least_change_taken_as_resolved": "26%"}, "refractive index": {"bar": "missed, with an error in a change of 4.1% among films, against a bar of 3.5% and 19% for predicting no change", "least_change_taken_as_resolved": "7%"}, "dielectric constant κ": {"bar": "missed, with an error in a change of 37% (45% among films), against a bar of 15% and 90% for predicting no change", "least_change_taken_as_resolved": "57%"}, "Tauc gap": {"bar": "missed, with an error in a change of 23%, against a bar of 9% and 39% for predicting no change", "least_change_taken_as_resolved": "26%"}, "mean bond length": {"bar": "missed, with an error in a change of 2.7% among films, against a bar of 2% and 22% for predicting no change", "least_change_taken_as_resolved": "4%"}, "mean coordination number": {"bar": "missed, with an error in a change of 13% (15% among films), against a bar of 10% and 69% for predicting no change", "least_change_taken_as_resolved": "17%"}}}, "atoms_in_the_cell": {"Al": 18, "O": 61, "Ti": 17}, "density_g_per_cm3": 3.405, "youngs_modulus_gpa": 120.922, "mean_coordination": 4.943, "mean_bond_length_angstrom": 1.87, "formation_energy_ev_per_atom": -3.235, "static_dielectric_constant": 13.455, "refractive_index": 2.007, "tauc_gap_ev": 4.289, "bulk_modulus_gpa": 103.012, "shear_modulus_gpa": 46.353, "electronic_dielectric_constant": 3.862, "hse06_gap_between_levels_at_gamma_ev": 4.279, "failures": [], "structure_from_the_learned_potential": {"cubic_cell_side_angstrom": 10.379, "positions_angstrom": {"Al": [[8.495, 5.1, 10.297], [1.397, 5.952, 7.627], [5.3, 4.008, 5.276], [2.527, 9.367, 1.058], [4.197, 1.524, 5.492], [1.662, 2.101, 1.355], [10.211, 1.063, 6.463], [3.295, 6.418, 1.484], [0.956, 4.87, 10.185], [7.083, 0.529, 6.312], [4.797, 2.354, 8.076], [3.72, 1.166, 10.238], [1.654, 2.732, 8.686], [6.369, 6.082, 1.138], [0.306, 8.127, 9.877], [9.919, 2.239, 3.209], [4.931, 8.947, 6.412], [8.913, 2.632, 8.208]], "O": [[9.03, 8.645, 9.4], [3.541, 7.188, 3.04], [4.665, 5.352, 1.154], [9.383, 8.482, 6.65], [0.259, 2.246, 7.723], [7.234, 0.864, 4.567], [3.162, 7.761, 0.376], [9.909, 4.947, 0.926], [8.583, 0.885, 7.152], [6.689, 9.149, 6.512], [4.204, 9.897, 0.153], [10.206, 1.455, 4.776], [5.799, 7.734, 0.74], [1.463, 5.73, 4.112], [8.095, 3.46, 6.823], [6.553, 8.952, 9.079], [8.702, 8.955, 4.056], [10.301, 5.683, 6.651], [4.303, 10.116, 5.222], [5.184, 2.367, 4.308], [1.043, 3.209, 2.636], [5.479, 1.808, 9.817], [6.937, 4.048, 4.42], [6.849, 10.273, 1.032], [1.263, 0.016, 6.31], [8.32, 1.954, 9.723], [9.273, 3.993, 3.401], [5.838, 5.183, 6.55], [1.865, 4.496, 8.596], [0.733, 6.526, 9.285], [8.751, 9.11, 1.685], [7.989, 6.737, 0.423], [3.151, 1.751, 8.607], [4.676, 6.75, 8.682], [1.429, 7.608, 6.7], [3.888, 9.098, 7.819], [0.779, 8.66, 4.25], [4.322, 7.688, 5.319], [6.872, 6.151, 2.809], [6.876, 4.523, 0.321], [4.755, 3.953, 8.983], [9.685, 6.596, 3.112], [2.912, 9.75, 2.832], [8.396, 6.304, 5.385], [4.168, 4.87, 4.256], [2.956, 5.697, 6.637], [0.669, 0.883, 2.556], [8.307, 1.574, 2.461], [4.223, 3.129, 6.504], [0.837, 8.47, 1.198], [5.971, 9.15, 3.218], [1.894, 5.398, 1.304], [6.09, 2.655, 1.817], [7.703, 6.615, 7.988], [1.025, 2.987, 10.323], [3.5, 2.669, 0.954], [1.294, 9.267, 8.984], [2.119, 0.628, 0.504], [9.126, 4.43, 8.8], [5.582, 1.194, 6.951], [2.616, 1.545, 4.64]], "Ti": [[0.559, 4.981, 2.657], [4.286, 8.83, 3.714], [4.741, 8.342, 9.698], [6.817, 2.459, 3.537], [8.128, 5.463, 3.783], [2.043, 9.18, 7.429], [7.623, 9.958, 3.094], [10.089, 8.335, 2.752], [8.484, 5.183, 7.029], [10.153, 7.391, 5.543], [3.165, 6.165, 4.743], [7.559, 8.567, 0.295], [5.006, 3.645, 0.497], [1.485, 0.33, 4.147], [4.474, 5.302, 7.685], [7.118, 1.577, 0.571], [7.907, 8.343, 7.825]]}}, "structure_relaxed_by_dft": {"cubic_cell_side_angstrom": 10.353, "positions_angstrom": {"Al": [[8.469, 5.066, 10.258], [1.379, 5.937, 7.586], [5.284, 4.004, 5.274], [2.532, 9.343, 1.059], [4.165, 1.529, 5.497], [1.652, 2.083, 1.347], [10.194, 1.044, 6.453], [3.285, 6.395, 1.469], [0.952, 4.862, 10.152], [7.067, 0.537, 6.298], [4.791, 2.344, 8.074], [3.716, 1.157, 10.227], [1.652, 2.721, 8.659], [6.346, 6.067, 1.101], [0.305, 8.124, 9.828], [9.902, 2.224, 3.209], [4.924, 8.917, 6.396], [8.882, 2.624, 8.166]], "O": [[9.001, 8.645, 9.385], [3.522, 7.167, 3.024], [4.654, 5.338, 1.142], [9.372, 8.529, 6.645], [0.262, 2.243, 7.691], [7.24, 0.868, 4.563], [3.142, 7.739, 0.364], [9.875, 4.923, 0.918], [8.563, 0.888, 7.14], [6.675, 9.134, 6.48], [4.205, 9.869, 0.184], [10.18, 1.444, 4.771], [5.777, 7.727, 0.748], [1.454, 5.688, 4.097], [8.044, 3.453, 6.792], [6.517, 8.934, 9.052], [8.742, 8.943, 4.074], [10.252, 5.688, 6.613], [4.238, 10.086, 5.236], [5.201, 2.361, 4.35], [1.031, 3.182, 2.623], [5.469, 1.804, 9.808], [6.906, 4.073, 4.401], [6.841, 10.256, 1.05], [1.288, 0.029, 6.276], [8.295, 1.944, 9.683], [9.244, 3.982, 3.399], [5.816, 5.171, 6.557], [1.87, 4.484, 8.556], [0.726, 6.514, 9.246], [8.697, 9.016, 1.704], [7.942, 6.698, 0.358], [3.145, 1.734, 8.591], [4.665, 6.693, 8.701], [1.426, 7.595, 6.671], [3.903, 9.045, 7.82], [0.821, 8.617, 4.243], [4.311, 7.659, 5.308], [6.852, 6.159, 2.771], [6.865, 4.463, 0.339], [4.745, 3.937, 8.978], [9.672, 6.586, 3.094], [2.919, 9.733, 2.828], [8.351, 6.334, 5.354], [4.162, 4.851, 4.229], [2.937, 5.683, 6.606], [0.662, 0.846, 2.555], [8.307, 1.573, 2.449], [4.193, 3.134, 6.511], [0.838, 8.463, 1.173], [5.98, 9.111, 3.271], [1.882, 5.386, 1.296], [6.057, 2.624, 1.848], [7.674, 6.622, 7.95], [1.024, 2.984, 10.29], [3.49, 2.647, 0.975], [1.291, 9.258, 8.926], [2.102, 0.616, 0.494], [9.093, 4.417, 8.754], [5.567, 1.195, 6.938], [2.611, 1.587, 4.601]], "Ti": [[0.544, 4.958, 2.65], [4.275, 8.79, 3.71], [4.712, 8.323, 9.653], [6.817, 2.463, 3.542], [8.096, 5.472, 3.758], [2.061, 9.155, 7.387], [7.619, 9.922, 3.102], [10.091, 8.322, 2.736], [8.434, 5.185, 6.989], [10.1, 7.416, 5.515], [3.146, 6.139, 4.718], [7.516, 8.542, 0.293], [5.002, 3.621, 0.51], [1.51, 0.328, 4.143], [4.433, 5.265, 7.674], [7.137, 1.583, 0.599], [7.897, 8.347, 7.806]]}}, "run_times": ["melt and quench on the learned potential PET-MAD-S 1.6, 2 runs (99 atoms): 3,748 to 7,170 s each on 4 vCPUs (AMD EPYC, Intel Xeon).", "r²SCAN+rVV10 relaxation in VASP, 6 runs (96 to 99 atoms): 324 to 1,462 s each on 16 vCPUs (AMD EPYC, Intel Xeon).", "r²SCAN response to a field in VASP, 4 runs (96 to 99 atoms): 563 to 1,235 s each on 16 vCPUs (AMD EPYC, Intel Xeon).", "r²SCAN+rVV10 force constants in VASP, 4 runs (96 to 99 atoms): 636 to 862 s each on 16 vCPUs (AMD EPYC).", "r²SCAN+rVV10 elastic constants in VASP, 6 runs (96 to 99 atoms): 848 to 2,016 s each on 16 vCPUs (AMD EPYC, Intel Xeon).", "HSE06 levels in VASP, 4 runs (96 to 99 atoms): 120 to 248 s each on 16 vCPUs (AMD EPYC, Intel Xeon).", "r²SCAN optical spectrum in VASP, 4 runs (96 to 99 atoms): 389 to 442 s each on 16 vCPUs (AMD EPYC, Intel Xeon).", "melt and quench on the learned potential PET-MAD-S 1.6 (with VASP's single points, to correct its pressure), 4 runs (96 atoms): 6,416 to 6,607 s each on 4 vCPUs (AMD EPYC)."]}